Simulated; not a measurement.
{"formula": "YSc6S8", "space_group": "Fm-3m", "property": "relaxed structure and formation energy", "method": {"name": "r²SCAN", "program": "dft", "known_error": "On compounds other than oxides and halides in our tests, it missed measured formation enthalpies by 0.06 eV per atom and volumes by 1.6% on average. Its competing phases and elements may have used one too. Put on one zero, their energies agreed within 0.13 meV per atom in nine of ten, but about one magnetic run in fifty ended in another state."}, "notes": ["A learned potential took the relaxation's first steps, and DFT finished it. No distortion of lower symmetry was looked for, except any that an order of spins or orbitals brings, so the crystal may be unstable against one.", "The hull is built from a list of measured and predicted phases of these elements, in the same method. Most of those were relaxed by a learned potential and then loosely by DFT, which in a few left the potential's cell as it was.", "In our tests the cohesive energies of 22 transition metals missed by 0.4 eV per atom on average, and a compound carries its elements' errors in proportion.", "The states at the Fermi level are averaged over about 0.1 eV.", "A label such as S1 counts that element's sites, in the structure's order.", "The formation energy is relative to hcp Y (ferromagnetic in r²SCAN, unlike the real metal; the moments lower that metal by about 40 meV per Y atom), hcp Sc (ferromagnetic in r²SCAN, unlike the real metal; the moments lower that metal by about 40 meV per Sc atom) and orthorhombic S₈.", "Our list of phases has no other structure of this formula, so none was compared."], "values": {"formation_energy_eV_per_atom": -2.183, "energy_above_hull_meV_per_atom": 28, "cohesive_energy_eV_per_atom": 5.64, "band_gap_eV": 0.0, "states_at_fermi_level_per_eV_per_atom": 0.38, "unenhanced_sommerfeld_coefficient_mJ_per_K2_per_mol_of_atoms": 0.89, "density_g_per_cm3": 3.57, "volume_Å3_per_atom": 19.06, "magnetic_order": "none", "dimensions_of_bonding": 3, "is_polar": false, "nearest_neighbours_Å": {"Sc–S": 2.61, "Y–S": 2.69}, "neighbours": {"Y": "6 S at 2.69 Å [YS₆ octahedron]", "Sc": "6 S (2 at 2.61 and 4 at 2.62 Å) [ScS₆ octahedron, angles 87 to 93°]", "S1": "6 Sc at 2.61 Å", "S2": "4 Sc at 2.62 Å and 1 Y at 2.69 Å"}, "shortest_distances_of_other_pairs_Å": {"Y–Sc": 3.7, "Sc–Sc": 3.7}, "lowest_mixture_of_other_formulas": [{"formula": "Sc5S6", "space_group": "C2/m", "share_of_atoms": 0.587, "formation_energy_eV_per_atom": -2.213, "structure_is_from": "Alexandria"}, {"formula": "ScS", "space_group": "P6_3/mmc", "share_of_atoms": 0.267, "formation_energy_eV_per_atom": -2.123, "structure_is_by_analogy": true}, {"formula": "Y5S6", "space_group": "C2/m", "share_of_atoms": 0.147, "formation_energy_eV_per_atom": -2.368, "structure_is_from": "Alexandria"}], "energy_above_that_mixture_meV_per_atom": 28}, "structure": {"cell": {"a": 10.458}, "sites": [["Y", "4a", 0, 0, 0], ["Sc", "24d", 0, 0.25, 0.25], ["S", "8c", 0.25, 0.25, 0.25], ["S", "24e", 0.2576, 0, 0]], "relaxed_in": "r²SCAN", "before_relaxation": {"source": "a calculated one from the Alexandria database", "space_group": "Fm-3m", "cell": {"a": 10.468}, "sites": [["Y", "4a", 0, 0, 0], ["Sc", "24d", 0, 0.25, 0.25], ["S", "8c", 0.25, 0.25, 0.25], ["S", "24e", 0.259, 0, 0]]}}, "notes_on_the_results": {"notes": ["Through its 6 S, Y shares edges with 12 Sc. Through its 6 S, Sc shares edges with 2 Y and 8 Sc, and corners with 6 Sc (Sc–S–Sc 177 to 180°).", "The relaxed crystal is itself among the listed phases, one from Alexandria.", "No lower state came from starting with parallel spins."]}, "run_times": {"relaxation_and_ground_state": ["The learned potential PET-MAD, first guess at the structure, which DFT may not use (15 atoms): 13 s on 4 vCPUs (AMD EPYC).", "r²SCAN single point, 3 runs (15 atoms): from 4 s (5×5×5 k-mesh, light settings) to 7 s (5×5×5 k-mesh, spin-polarised, light settings) on 4 vCPUs, summing to 17 s.", "r²SCAN single point (15 atoms, 5×5×5 k-mesh, spin-polarised, light settings): 7 s on 16 vCPUs (Intel Xeon).", "r²SCAN single point (15 atoms, 7×7×7 k-mesh): 3 s on one H100 GPU.", "r²SCAN relaxation (15 atoms, 5×5×5 k-mesh, 5 steps): 15 s on 4 vCPUs (Intel Xeon Platinum 8375C).", "r²SCAN single point with band energies (15 atoms, 6×6×6 k-mesh, bands at 47 k-points): 12 s on 4 vCPUs (AMD EPYC 9R45).", "Together these used 5.7 vCPU-minutes and 3 s of an H100."]}}